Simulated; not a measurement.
{"step": "Al(N(CH3)2)2(Cp)* → Al(N(CH3)2)2* + (Cp)*", "abbreviations": {"Cp": "cyclopentadienyl, C5H5"}, "face": "D0₂₃-ZrAl₃(110)", "about": "Part of a network of reactions for the thermal atomic layer deposition of ZrAl3 on itself. The slab was cut from the crystal at rev-vdW-DF2's lattice (a = 4.007, c = 17.296 Å), and is 8.6 Å thick, with its lowest 57% of atoms held and Al outermost. In rev-vdW-DF2 it had the lowest surface energy of 26 endings of 5 low-index faces that aren't polar, each in its smallest cell, at chemical potentials midway between those of the film's equilibria with its two neighbouring solids. In rev-vdW-DF2's tests of this slab with Cl, CO and an adatom, a finer k-mesh than the energies' moved an energy of adsorption by up to 0.03 eV (1.9%), a wider cell (where the site was the same) by 0.01 eV (0.7%), and more held layers by 0.05 eV (3.6%), where the percentages are of those energies' mean size. The film is taken to be this form of the crystal, though it may grow in another, or be amorphous.", "method": "Plane-wave PAW DFT in our DFT code. rev-vdW-DF2 made the structures and vibrations, from starts that learned potentials proposed, and r²SCAN+rVV10, optB88-vdW and RPBE are single points on those structures. optB88-vdW is close kin to rev-vdW-DF2, so their agreement shows little, and RPBE has no dispersion, so it binds large fragments too weakly. A star marks what is adsorbed. Each fragment is alone in its cell on a clean face, where a film that grows is crowded and rough. Energies are electronic, with no zero-point energy unless they say so. The slab is Al110Zr30, with its lowest 80 atoms held, in a cell of 2.45 nm² by 27.5 Å, with a dipole correction. Its k-mesh is 2×2 shifted for structures and 2×2 shifted for energies, which are extrapolated from a Gaussian smearing of 0.2 eV. Each energy had a search for lower electronic states. rev-vdW-DF2's also tested for a magnet, and the other methods have spin only where it found one. Wavenumbers are with the slab held still, so by the reduced mass the stretch of a bond to one of its atoms is too low, by up to about half where that atom is much the lighter. Reactants and products are each at their lowest found, and apart, from runs that aren't among those timed here. Free molecules and solids were relaxed in rev-vdW-DF2 too, in cells and meshes of their own, and each method has one cutoff for them and the slab. Atoms count as bonded within 1.22 times the sum of their covalent radii plus 0.1 Å, and hollows of different stacking aren't told apart.", "search": "The learned potential PET-MAD began 32 scans, and refined the lowest, which it also tried at 24 other places. Another learned potential climbed from 32 copies of the lowest tops. DFT tried 4 of the lowest paths, and a lower one may exist. Moves between sites and conformers are taken to be faster than the step. One calculator jumped between all these structures, which is the likely cause of any warning on its trajectory's energy.", "known_errors": ["Against 15 barriers of small molecules on Ru, Rh, Ir and NiAl, derived from measurements (three are those of functionals that match molecular beams, one of them RPBE), the mean absolute error was 0.41 eV (46% of the mean size) in rev-vdW-DF2, 0.50 (55%) in r²SCAN+rVV10, 0.35 (39%) in optB88-vdW and 0.16 (18%) in RPBE. On average rev-vdW-DF2 put the 7 from the gas 0.56 eV (77%) too low, the 5 splittings on the surface 0.29 eV (31%) too low and the 3 recombinations 0.28 eV (22%) too high. In rev-vdW-DF2, 29 differences between them of over 0.2 eV (0.87 on average) were 58% off, and 86% had the right sign. So rev-vdW-DF2 missed our pass mark (0.2 eV and 25%, with differences under 50% off and 85% right in sign). RPBE met it. Trends between faces are barely tested. No measured case had a halogen, a precursor or a large ligand, or was on Mo or a silicide.", "In all 26 whole reactions that were checked against tabulated enthalpies (of metal halides, carbonyls and RuO₄), all four methods put the way from the gaseous precursor to the film too far uphill, by a mean 1.6 to 1.9 eV a molecule (47% to 57% of the mean size). Their spread doesn't show this error, and how it's shared among the steps is unknown.", "A random 162 steps were searched again on PET-MAD alone, about three times as hard and from another seed. In rev-vdW-DF2 its top was over 0.1 eV lower (about 14% of a typical barrier) in 24, and that much higher in 11. Only 10 of the lower ones were converged saddles that lead to the products, and those were at most 0.5 eV lower.", "As a test of the program alone, VASP made r²SCAN+rVV10 single points on the same structures for 1099 steps of smaller fragments without spin. Its barriers differed from our DFT code's by a mean 0.004 eV (0.6% of their mean size), and by at most 0.03."], "outcome": "The top is a saddle that was converged on DFT's forces, with a negative curvature along its mode. DFT relaxations from its two sides gave the structures before and after it. Those could stop at 0.05 eV/Å, so either may be a shelf and no true minimum.", "top_above_the_reactants_eV": {"rev-vdW-DF2": 0.51, "r²SCAN+rVV10": 0.52, "optB88-vdW": 0.53, "RPBE": 0.42, "range": "0.11 eV, 22% of their mean size (0.02 eV without RPBE)"}, "top_above_the_free_molecule_eV": {"rev-vdW-DF2": -2.56, "r²SCAN+rVV10": -2.68, "optB88-vdW": -2.54, "RPBE": -0.68, "range": "2.00 eV, 95% of their mean size (0.14 eV without RPBE)", "signs": "agree"}, "reaction_energy_eV": {"rev-vdW-DF2": -0.18, "r²SCAN+rVV10": -0.16, "optB88-vdW": -0.15, "RPBE": -0.62, "range": "0.47 eV, 169% of their mean size (0.03 eV without RPBE)", "signs": "agree"}, "rates": {"about": "By transition-state theory, at kT/h over the highest in free energy of the top and the two sides, with no tunnelling, diffusion or count of equivalent paths. Where two fragments meet, a constant is per site, and is to be multiplied by both coverages. The adsorbate's atoms vibrate harmonically on a rigid slab, with imaginary modes and those under 50 cm⁻¹ raised to that, which understates the entropy of what is loosely bound.", "°C": [200, 300, 400], "forward": {"rev-vdW-DF2_zero_point_change_to_the_top_eV": -0.05, "rev-vdW-DF2_prefactor_over_the_top_at_300_°C_per_s": "3.7e+12", "log10_rate_constant_per_s": {"rev-vdW-DF2": [7.5, 8.5, 9.1], "r²SCAN+rVV10": [7.5, 8.4, 9.1], "optB88-vdW": [7.3, 8.3, 9.0], "RPBE": [8.5, 9.3, 9.8], "range": [1.2, 1.0, 0.8], "range_without_RPBE": [0.2, 0.2, 0.1]}}, "backward": {"rev-vdW-DF2_zero_point_change_to_the_top_eV": 0.01, "rev-vdW-DF2_prefactor_over_the_top_at_300_°C_per_s": "2.5e+11", "log10_rate_constant_per_s": {"rev-vdW-DF2": [3.9, 5.2, 6.1], "r²SCAN+rVV10": [4.1, 5.3, 6.2], "optB88-vdW": [4.0, 5.3, 6.2], "RPBE": [0.3, 2.2, 3.5], "range": [3.8, 3.1, 2.7], "range_without_RPBE": [0.2, 0.1, 0.1]}}, "from_the_gas": {"about": "Of an ideal gas that is trapped at every collision, and then either leaves or takes this step, on 15 sites a nm².", "collisions_per_site_and_s_at_10_Pa": [6000.0, 5500.0, 5000.0], "log10_chance_per_collision": {"rev-vdW-DF2": [0.0, 0.0, 0.0], "r²SCAN+rVV10": [0.0, 0.0, 0.0], "optB88-vdW": [0.0, 0.0, 0.0], "RPBE": [-1.7, -2.8, -3.5], "range": [1.7, 2.8, 3.5], "range_without_RPBE": [0.0, 0.0, 0.0]}}}, "in_rev-vdW-DF2": {"apart": {"Al(N(CH3)2)2(Cp)*": "Al to 2 Al and 1 Zr; N to 1 Al (×2)", "Al(N(CH3)2)2*": "Al to 4 Al and 1 Zr; N to 1 Al (×2)", "(Cp)*": "C to 1 Al (×2)"}, "along_the_path": {"before": {"eV_against_the_top_on_the_structures_mesh": -0.08, "parting_Al1–C28_Å": 2.15, "bonded": "Al to 3 Al and 1 Zr; N to 1 Al (×2)"}, "top": {"eV_against_the_top_on_the_structures_mesh": 0.0, "parting_Al1–C28_Å": 2.48, "bonded": "Al to 3 Al and 1 Zr; N to 1 Al (×2); C to 1 Al (×2)"}, "after": {"eV_against_the_top_on_the_structures_mesh": -0.16, "parting_Al1–C28_Å": 3.31, "bonded": "Al to 2 Al and 1 Zr; N to 1 Al (×2); C to 1 Al (×2)"}}, "at_the_top": {"bonds_to_the_slab_Å": {"Al1–Al(s)": [2.71, 2.85, 3.0], "Al1–Zr(s)": [2.81], "N6–Al(s)": [2.1], "N15–Al(s)": [2.05], "C24–Al(s)": [2.47], "C26–Al(s)": [2.38]}, "own_bonds_Å": {"Al1–N6": 2.01, "C2–N6": 1.48, "N6–C7": 1.48, "Al1–N15": 2.02, "C11–N15": 1.48, "N15–C16": 1.48, "C20–C22": 1.4, "C22–C24": 1.41, "C24–C26": 1.44, "Al1–C28": 2.48, "C20–C28": 1.42, "C26–C28": 1.45}, "bader_charge_e": -1.38, "bader_charges_e": {"Al1": 1.22, "C2": 0.29, "N6": -1.48, "C7": 0.3, "C11": 0.3, "N15": -1.49, "C16": 0.29, "C20": -0.04, "C22": -0.04, "C24": -0.27, "C26": -0.33, "C28": -0.29}, "work_function_eV": {"clean": 4.21, "with_it": 3.59}, "d_band_centre_of_the_bonded_atoms_when_clean_eV": 1.24, "largest_move_of_a_slab_atom_Å": 0.22, "wavenumbers_cm-1": "78i 66 78 87 103 123 136 152 166 180 183 184 195 207 222 243 261 278 283 309 339 365 372 401 436 501 513 568 575 674 698 725 758 819 841 872 876 893 962 1003 1009 1019 1041 1059 1071 1074 1080 1095 1097 1130 1132 1188 1200 1227 1312 1336 1379 1383 1402 1404 1410 1411 1415 1420 1431 1439 1442 1451 1457 1460 2865 2878 2895 2901 2924 2938 2943 2951 2955 3005 3027 3030 3049 3063 3122 3126 3140", "structure_Å": "Al1 0.00 0.00 1.32; C2 1.00 2.47 2.48; H3 0.10 2.83 1.95; H4 1.77 3.26 2.40; H5 0.73 2.35 3.55; N6 1.50 1.20 1.92; C7 2.65 0.80 2.76; H8 2.32 0.53 3.79; H9 3.36 1.64 2.83; H10 3.19 -0.05 2.33; C11 -0.68 -2.61 2.90; H12 -0.37 -3.66 2.98; H13 -0.70 -2.18 3.92; H14 -1.70 -2.61 2.48; N15 0.25 -1.88 2.01; C16 1.61 -2.20 2.48; H17 1.76 -3.29 2.51; H18 1.77 -1.82 3.51; H19 2.37 -1.77 1.82; C20 -2.41 1.68 2.85; H21 -1.80 2.54 3.12; C22 -3.76 1.74 2.52; H23 -4.37 2.64 2.45; C24 -4.21 0.42 2.24; H25 -5.25 0.08 2.25; C26 -3.09 -0.48 2.38; H27 -3.23 -1.52 2.65; C28 -1.97 0.34 2.80; H29 -1.13 -0.06 3.39; Zr(s) -0.36 0.19 -1.47; Al(s) -2.61 -0.85 0.09; Al(s) -0.15 -2.40 0.06; Al(s) 2.04 1.39 -0.10; Al(s) -5.08 0.73 -0.05"}}, "notes": ["Whatever has over nine atoms other than H is in a wider cell than the rest. Each energy is taken against its own cell's clean slab.", "No barrier was sought between the gas and its adsorbed state."], "run_times": ["a search for a fragment's poses with the learned potential PET-MAD (169 atoms): 2,456 s on 16 vCPUs (Intel Xeon).", "a search for a step's saddles with the learned potential PET-MAD (169 atoms): 3,046 s on 16 vCPUs (AMD EPYC).", "rev-vdW-DF2 search for a saddle and its ends in our DFT code, with the learned potential PET-MAD choosing the steps, 2 runs (169 atoms): 1,129 to 3,690 s each on 16 vCPUs (AMD EPYC, Intel Xeon).", "rev-vdW-DF2 relaxation of a slab in our DFT code (140 atoms): 65 s on 16 vCPUs (AMD EPYC).", "rev-vdW-DF2 single point on a slab in our DFT code, with a search for lower electronic states, 3 runs (140 to 169 atoms): 54 to 376 s each on 16 vCPUs (AMD EPYC).", "r²SCAN+rVV10 single point on a slab in our DFT code, with a search for lower electronic states, 2 runs (140 to 169 atoms): 205 to 318 s each on 16 vCPUs (AMD EPYC, Intel Xeon).", "optB88-vdW single point on a slab in our DFT code, with a search for lower electronic states, 2 runs (140 to 169 atoms): 67 to 87 s each on 16 vCPUs (AMD EPYC, Intel Xeon).", "RPBE single point on a slab in our DFT code, with a search for lower electronic states, 2 runs (140 to 169 atoms): 33 to 116 s each on 16 vCPUs (AMD EPYC, Intel Xeon).", "searches for saddles and their ends with a learned potential, and not DFT (169 atoms): 27 s on one shared H100.", "rev-vdW-DF2 force constants of an adsorbate by finite differences in our DFT code, 5 runs (169 atoms): 1,056 to 3,615 s each on 16 vCPUs (AMD EPYC, Intel Xeon)."]}